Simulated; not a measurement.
{"formula": "C16H8Cl2N2O2S2", "space_group": "P-1", "property": "orbital make-up of the electronic states", "method": {"name": "r²SCAN+rVV10, with Löwdin's projections of the states", "program": "our DFT code", "known_error": "In our tests on 61 crystals, our DFT code and VASP agreed within 0.05 eV on a centre and 1 point on a share nine times in ten, but another choice of orbitals often changes a share by 10 to 60% of itself, and typically moves a centre by 0.1 eV, or by 0.3 for an early metal's d and 0.7 for a metal's p."}, "notes": ["Our DFT code projects the states on free atoms' orbitals, made orthogonal by Löwdin's method, and our own script averages over energy, so counts and shares are approximate.", "A shell's centre is the mean energy of the middle 80% of its filled states, over all its element's atoms, and its marks are the means around their 10% and 90% points. Its count includes its share of the bonds, so a formally empty shell has one too.", "Energies are from the valence-band top, and states are counted down to −12 eV. A shell may have gaps between its marks, so its centre is a mean and needn't be a level. Weight in a distant band can pull a mark far out, and the centre too.", "The shares of the highest filled and the lowest empty state are means over any states that are degenerate with them. Those within 0.3 eV can differ, since a flatter band nearby can outweigh that state.", "The rest of the states lies in shells that aren't named, such as most elements' outer s, or in no orbital, as between the atoms."], "caution": "Some of these results are doubtful; see the notes after them.", "values": {"filled_shells": {"C 2p": {"electrons_per_atom": 2.5, "centre_eV": -6.06, "lower_mark_eV": -10.3, "upper_mark_eV": -2.0}, "H 1s": {"electrons_per_atom": 0.6, "centre_eV": -7.23, "lower_mark_eV": -10.8, "upper_mark_eV": -4.8}, "O 2p": {"electrons_per_atom": 4.6, "centre_eV": -4.62, "lower_mark_eV": -8.1, "upper_mark_eV": -2.0}, "N 2p": {"electrons_per_atom": 3.3, "centre_eV": -6.7, "lower_mark_eV": -11.0, "upper_mark_eV": -1.9}, "S 3p": {"electrons_per_atom": 3.7, "centre_eV": -4.33, "lower_mark_eV": -8.2, "upper_mark_eV": -0.8}, "Cl 3p": {"electrons_per_atom": 5.1, "centre_eV": -4.24, "lower_mark_eV": -7.6, "upper_mark_eV": -2.5}}, "shares_within_0.3_eV_of_the_valence_band_top_percent": {"S 3p": 42, "C 2p": 42, "N 2p": 12, "Cl 3p": 2, "the rest": 2}, "shares_within_0.3_eV_of_the_conduction_band_bottom_percent": {"C 2p": 55, "S 3p": 15, "O 2p": 15, "N 2p": 10, "the rest": 4}, "shares_of_the_highest_filled_state_percent": {"S 3p": 45, "C 2p": 41, "N 2p": 11, "Cl 3p": 1, "the rest": 2}, "shares_of_the_lowest_empty_state_percent": {"C 2p": 54, "O 2p": 16, "S 3p": 15, "N 2p": 10, "the rest": 5}}, "structure": {"cell": {"a": 4.553, "b": 7.791, "c": 10.322, "alpha": 92.57, "beta": 100.22, "gamma": 94.64}, "sites": [["C", "2i", 0.0189, 0.036, 0.2456], ["C", "2i", 0.072, 0.6288, 0.6754], ["C", "2i", 0.0968, 0.3441, 0.2262], ["C", "2i", 0.1409, 0.1761, 0.1869], ["C", "2i", 0.1437, 0.9376, 0.6552], ["C", "2i", 0.1856, 0.7694, 0.6164], ["C", "2i", 0.4289, 0.4461, 0.039], ["C", "2i", 0.4441, 0.2596, 0.0207], ["H", "2i", 0.0564, 0.9063, 0.2137], ["H", "2i", 0.109, 0.4991, 0.6439], ["H", "2i", 0.2368, 0.045, 0.6082], ["H", "2i", 0.3456, 0.0185, 0.0725], ["O", "2i", 0.4122, 0.797, 0.0617], ["N", "2i", 0.3069, 0.1454, 0.09], ["S", "2i", 0.2451, 0.5295, 0.1618], ["Cl", "2i", 0.3776, 0.7338, 0.488]], "relaxed_in": "r²SCAN+rVV10", "starting_structure": "a measured one from the Crystallography Open Database"}, "ground_state": {"method": "r²SCAN+rVV10", "program": "our DFT code", "energy_above_hull_meV_per_atom": 279, "magnetic_order": "none"}, "notes_on_the_results": {"notes": ["What a shell has below the lowest energy that is counted, as in the 2s bands of N, O and F, is left out, so its count can be short. That limit may run through a band here, so the marks and centres of C 2p, H 1s and N 2p may depend on it.", "The remaining notes are on the crystal's structure and ground state.", "In our tests on crystals of molecules, so narrow a gap in r²SCAN+rVV10 was typically 25 to 40% narrower than HSE06's, which may itself be too narrow."]}, "run_times": {"this_property": ["Our DFT code, r²SCAN+rVV10 single point with density of states (32 atoms, 72 k-points, 546-point k-mesh for the density of states): 72 s on 16 vCPUs (AMD EPYC)."]}}